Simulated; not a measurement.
{"formula": "MoCo2", "space_group": "Cmcm", "property": "orbital make-up of the electronic states", "method": {"name": "r²SCAN, with Löwdin's projections of the states", "program": "our DFT code", "known_error": "In our tests on 61 crystals, our DFT code and VASP agreed within 0.05 eV on a centre and 1 point on a share nine times in ten, but another choice of orbitals often changes a share by 10 to 60% of itself, and typically moves a centre by 0.1 eV, or by 0.3 for an early metal's d and 0.7 for a metal's p."}, "notes": ["Our DFT code projects the states on free atoms' orbitals, made orthogonal by Löwdin's method, and our own script averages over energy, so counts and shares are approximate.", "A shell's centre is the mean energy of the middle 80% of its filled states, over all its element's atoms, and its marks are the means around their 10% and 90% points. Its count includes its share of the bonds, so a formally empty shell has one too.", "Energies are from the Fermi level, and states are counted down to −12 eV, or −17 for Mo 4d. A shell may have gaps between its marks, so its centre is a mean and needn't be a level. Weight in a distant band can pull a mark far out, and the centre too.", "Densities of states are of both spins, and are converged to about 5%, except beside narrow peaks and in dips. Those at the Fermi level are averaged over about 0.1 eV, so beside a steep edge they take in its tail.", "The rest of the states lies in shells that aren't named, such as most elements' outer s, or in no orbital, as between the atoms. Most metals' empty p shells aren't projected on, so their neighbours' counts and shares take in part of that weight.", "The remaining notes are on the crystal's structure and ground state.", "r²SCAN puts the magnetic metals Cr, Fe and Co too low in energy beside many of their compounds, so one that has been made can seem unstable, most of all where that element is among its competing phases.", "r²SCAN can give a metal moments that are too large, or that the real one lacks, and can choose the wrong order."], "caution": "The crystal's structure or ground state is in some doubt; see the notes after the results.", "values": {"filled_shells": {"Mo 4d": {"electrons_per_atom": 5.4, "centre_eV": -2.99, "lower_mark_eV": -5.2, "upper_mark_eV": -0.8}, "Co 3d": {"electrons_per_atom": 7.7, "centre_eV": -2.46, "lower_mark_eV": -4.4, "upper_mark_eV": -0.8}}, "states_at_the_fermi_level_per_eV_per_atom": 0.55, "mean_states_per_eV_per_atom_in_ranges_from_the_fermi_level": {"−1.5 to 0 eV": 1.31, "−0.3 to 0 eV": 0.7, "0 to 0.3 eV": 0.55, "0 to 1.5 eV": 0.9}, "shares_at_the_fermi_level_percent": {"Co 3d": 67, "Mo 4d": 22, "the rest": 11}, "states_at_the_fermi_level_per_eV_per_atom_of_its_element": {"Mo 4d": 0.36, "Co 3d": 0.55}}, "structure": {"cell": {"a": 2.675, "b": 13.097, "c": 4.199}, "sites": [["Mo", "4c", 0, 0.1089, 0.25], ["Co", "4c", 0, 0.4414, 0.25], ["Co", "4c", 0, 0.7784, 0.25]], "relaxed_in": "r²SCAN", "starting_structure": "a calculated one from the Alexandria database"}, "ground_state": {"method": "r²SCAN", "program": "our DFT code", "energy_above_hull_meV_per_atom": 177, "magnetic_order": "antiferromagnetic"}, "notes_on_the_results": {"notes": ["Within 1.5 eV of the Fermi level the density of states, per eV and atom and averaged over about 0.1 eV, is highest (1.90) at −1.45 eV. Within 1.5 eV of the Fermi level it is lowest (0.52) at +0.10 eV.", "The remaining notes are on the crystal's structure and ground state.", "Another structure of this formula, one built by analogy with a form of MoFe₂, in space group P6_3/mmc, lies 111 meV per atom below the crystal.", "In its magnetic order, a distortion strains the crystal by up to 0.8% and shifts atoms by up to 0.02 Å, which is averaged out in the structure that is given."]}, "run_times": {"this_property": ["Our DFT code, r²SCAN single point with density of states (12 atoms, 378 k-points, 2,080-point k-mesh for the density of states, spin-polarised): 53 s on 16 vCPUs (AMD EPYC)."]}}